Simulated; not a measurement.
{"formula": "MnAsTe4", "space_group": "P2/m", "property": "Bader charges", "method": {"name": "r²SCAN+rVV10, with Bader's analysis of the density", "program": "our DFT code", "known_error": "In our tests on over 100 crystals, our DFT code's and VASP's mean charges of an element differed by 0.01 e in the median, and by about 0.3 e at most, in perchlorates, where our DFT code's match a calculation with all the electrons."}, "notes": ["Sites are numbered by element in the order of the structure's list, and are given only where an element's atoms differ by 0.05 e or more.", "A Bader charge is not an oxidation state: in a salt it's usually smaller, and in an alloy it also counts how the atoms share the space.", "Our own script averages the atoms' charges, and gives any maximum of the density on a bond between two like atoms of a non-metal or metalloid to those atoms.", "Electrons between the atoms, as in an electride, count as an atom's unless the density has a maximum there.", "The values leave out spin–orbit coupling.", "The remaining notes are on the crystal's structure and ground state.", "r²SCAN+rVV10 can give a metal moments that are too large, or that the real one lacks, and can choose the wrong order."], "caution": "The crystal's structure or ground state is in some doubt; see the notes after the results.", "structure": {"cell": {"a": 6.755, "b": 3.811, "c": 6.9, "beta": 110.78}, "sites": [["Mn", "1a", 0, 0, 0], ["As", "1f", 0, 0.5, 0.5], ["Te", "2m", 0.2608, 0, 0.7808], ["Te", "2n", 0.2481, 0.5, 0.2434]], "relaxed_in": "r²SCAN+rVV10", "starting_structure": "a calculated one from the Alexandria database"}, "values": {"mean_charges_e": {"Mn": 0.84, "As": 0.15, "Te": -0.25}, "charges_of_unlike_sites_e": {"Te1": -0.18, "Te2": -0.31}, "mean_basin_volumes_Å3": {"Mn": 12.1, "As": 19.5, "Te": 33.6}}, "ground_state": {"method": "r²SCAN+rVV10", "program": "our DFT code", "energy_above_hull_meV_per_atom": 62, "magnetic_order": "ferromagnetic", "kind_of_order_is_decided_in_this_method": false}, "notes_on_the_results": {"notes": ["The remaining notes are on the crystal's structure and ground state.", "The magnetic order is undecided, since the lowest states are too close to rank with confidence."]}, "run_times": {"this_property": ["Our DFT code, r²SCAN+rVV10 single point with Bader charges (6 atoms, 560 k-points, spin-polarised): 43 s on 16 vCPUs (AMD EPYC)."]}}